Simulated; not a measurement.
{"formula": "TbSnGe", "space_group": "Cmcm", "property": "plasma frequency and Fermi velocity", "method": {"name": "r²SCAN", "program": "Our DFT code and BoltzTraP2 26.3.1", "known_error": "In our tests on 28 metals, its plasma frequencies missed the measured ones by 13% in the median and were mostly too high, most of all in the magnets Fe and FeSn, at 1.7 and 2.6 times the measured."}, "notes": ["BoltzTraP2 interpolated the bands from 600 irreducible k-points. The sums over the Fermi surface are at 300 K, without spin–orbit coupling. The plasma frequency is Drude's, unscreened. All electrons are taken to have one mean free path λ, which isn't calculated. Correlations that make electrons heavier are left out.", "The remaining notes are on the crystal's structure and ground state.", "Tb is calculated as trivalent, with its 4f electrons held in the core, so their moment and levels are left out. Its PAW file is pslibrary's, regenerated with an added f projector that was set by agreement with VASP.", "The ground state's values with spin–orbit coupling are our DFT code's without it, plus the changes that VASP finds in r²SCAN, since our DFT code can't add it with our PAW files that hold 4f electrons in the core."], "structure": {"cell": {"a": 4.249, "b": 16.724, "c": 4.033}, "sites": [["Tb", "4c", 0, 0.0959, 0.25], ["Sn", "4c", 0, 0.7441, 0.25], ["Ge", "4c", 0, 0.4503, 0.25]], "relaxed_in": "r²SCAN", "starting_structure": "a calculated one from the Materials Project"}, "values": {"plasma_frequency_eV": 5.2, "rms_fermi_velocity_1e5_m_per_s": 7.85, "resistivity_times_mean_free_path_1e-16_ohm_m2": 15.5, "lowest_plasma_frequency_eV": 3.21, "highest_plasma_frequency_eV": 6.51, "resistivity_times_mean_free_path_along_best_axis_1e-16_ohm_m2": 10.4, "resistivity_times_mean_free_path_along_worst_axis_1e-16_ohm_m2": 31.3}, "ground_state": {"method": "r²SCAN", "program": "our DFT code", "energy_above_hull_meV_per_atom": 0, "magnetic_order_without_4f_moments": "none"}, "notes_on_the_results": {"notes": ["The plasma frequency is 6.51 eV along c, 5.34 along a and 3.21 along b, with a root mean square of 5.20. On their own k-mesh, these sums have 0.40 states per eV and atom at the Fermi level.", "The resistivity times λ is 10.4 × 10⁻¹⁶ Ω m² along c, 15.2 along a and 31.3 along b, with a harmonic mean of 15.5."]}, "run_times": {"this_property": ["Our DFT code, r²SCAN single point with band energies (6 atoms, 320 k-points, bands at 102 k-points): 14 s on 4 vCPUs (AMD EPYC).", "Our DFT code, r²SCAN single point with band energies, 4 runs (6 atoms, 320 k-points): from 9 s (bands at 246 k-points) to 13 s (bands at 320 k-points) on 16 vCPUs (AMD EPYC), summing to 44 s.", "BoltzTraP2, band interpolation and Boltzmann transport, 3 runs (6 atoms, 4 bands): from 8 s (600 irreducible k-points) to 11 s (246 irreducible k-points) on 4 vCPUs (AMD EPYC), summing to 29 s.", "Together these used 15 vCPU-minutes."]}}